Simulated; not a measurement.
{"formula": "Na3BN2", "space_group": "P2_1/c", "property": "spin–orbit splittings at the band edges", "method": {"name": "r²SCAN with spin–orbit coupling", "program": "our DFT code", "known_error": "In our tests on 11 semiconductors with no atom heavier than tellurium, r²SCAN's split-off energies were typically 5% under the measured ones (in Carrier and Wei, arXiv:cond-mat/0403409), while its gaps are usually too narrow, and its spin splittings have had only one test against measurement (Sakano et al., arXiv:1205.3005)."}, "notes": ["The bands, and so the gap, were made self-consistent with spin–orbit coupling, with no atom moved.", "The crystal has an inversion, which with time reversal keeps every level twofold, so no band's spins are split.", "Coordinates of k are in the reciprocal axes of the conventional cell.", "The remaining notes are on the crystal's structure and ground state.", "The gap in r²SCAN is typically 20 to 30% too narrow, by our tests."], "values": {"r²SCAN_gap_without_the_coupling_eV": 2.2, "r²SCAN_gap_with_the_coupling_eV": 2.2, "valence_top_at": "zone-boundary point k = (0.5, 0, 0)", "conduction_bottom_at": "Γ", "valence_spin_splitting_meV": 0, "valence_spin_splitting_coefficient_α_eV_Å": 0, "conduction_spin_splitting_meV": 0, "conduction_spin_splitting_coefficient_α_eV_Å": 0}, "structure": {"cell": {"a": 5.679, "b": 7.887, "c": 7.819, "beta": 111.3}, "sites": [["Na", "4e", 0.24, 0.0206, 0.378], ["Na", "4e", 0.2513, 0.032, 0.9917], ["Na", "4e", 0.258, 0.7084, 0.1865], ["B", "4e", 0.2141, 0.178, 0.6764], ["N", "4e", 0.0097, 0.2204, 0.1296], ["N", "4e", 0.4173, 0.075, 0.7236]], "relaxed_in": "r²SCAN", "starting_structure": "a measured one from the Crystallography Open Database"}, "ground_state": {"method": "r²SCAN", "program": "our DFT code", "energy_above_hull_meV_per_atom": 0, "magnetic_order": "none"}, "notes_on_the_results": {"notes": ["Without the coupling, neither edge is a threefold level that lies clear of the other bands, so no split-off energy is given.", "The remaining notes are on the crystal's structure and ground state.", "Only estimates put some other structures of this formula higher, so one may still be lower. They rest on stored DFT results in ABINIT's r²SCAN and our DFT code's r²SCAN+rVV10, shifted by a fit to the scale of our DFT code's r²SCAN. Only the shift depends on structures that a learned potential relaxed."]}, "run_times": {"this_property": ["Our DFT code, r²SCAN+SOC single point with band energies (24 atoms, 36 k-points, with a search for the band edges over many further k-points): 14 s on 16 vCPUs (AMD EPYC)."]}}